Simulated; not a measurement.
{"formula": "CsKAgSb", "space_group": "P2_1/m", "property": "refractive index and optical absorption", "method": {"name": "r²SCAN+rVV10 by independent particles, moved to HSE06's gap, without excitons, local fields, phonons or spin–orbit coupling", "program": "dft", "known_error": "In our tests on 54 crystals with direct gaps over 1.2 eV, it missed the refractive index measured below the gap by 3% on average, while Abbe numbers were about a quarter too high, and absorption near the edge was often only half the measured."}, "notes": ["If p, d or f levels of Sb form a band edge, spin–orbit coupling mixes them, which can brighten a weak or forbidden transition, though not one that parity forbids, and can shrink the spread between polarisations.", "The onsets share the error of HSE06's gap. In our tests on 80 compounds of Cu or Ag, HSE06 missed the measured gap by 0.35 eV on average, and was usually too narrow.", "The remaining notes are on the crystal's structure and ground state.", "The gap in r²SCAN+rVV10 is typically 20 to 30% too narrow, by our tests."], "caution": "Some of these results are doubtful; see the notes after them.", "structure": {"cell": {"a": 6.382, "b": 6.328, "c": 7.607, "beta": 106.64}, "sites": [["Cs", "2e", 0.4355, 0.25, 0.8273], ["K", "2e", 0.7953, 0.25, 0.5104], ["Ag", "2a", 0, 0, 0], ["Sb", "2e", 0.2151, 0.25, 0.279]], "relaxed_in": "r²SCAN+rVV10", "starting_structure": "a calculated one from the Open Quantum Materials Database"}, "values": {"refractive_index_at_long_wavelengths": 2.61, "electronic_permittivity": 6.85, "refractive_index_at_589_nm": 3.45, "refractive_index_at_589_nm_by_polarisation": {"at 28° from a": 2.73, "at 44° from c": 3.45, "along b": 4.15}, "birefringence_at_long_wavelengths": 0.371, "birefringence_at_589_nm": 1.416, "abbe_number": null, "onset_of_direct_absorption_at_1_per_μm_eV": 2.04, "onset_above_band_gap_eV": 0.53, "onset_of_direct_absorption_at_10_per_μm_eV": 2.43, "direct_absorption_at_589_nm_per_μm": 4.8, "efficiency_of_an_ideal_solar_cell_0.5_μm_thick_by_direct_absorption_percent": 19.4}, "ground_state": {"method": "r²SCAN+rVV10", "program": "dft", "energy_above_hull_meV_per_atom": 0, "magnetic_order": "none"}, "notes_on_the_results": {"notes": ["Every transition is moved up by 0.32 eV, which makes the least direct gap 1.63 eV, as in HSE06. The band gap in HSE06 is 1.52 eV, and without phonons nothing is absorbed between the two.", "The transition across r²SCAN+rVV10's least direct gap, at Γ, is weak: its Kane energy 2|p|²/m is 0.13 eV, as a mean over polarisations. The first transition at that point whose mean Kane energy is 1 eV or more lies 0.44 eV higher.", "Direct absorption that is under 1 per μm, but can still matter in a thick piece, begins at the least direct gap of 1.63 eV.", "Some polarisation reaches 1 per μm at 1.70 eV, and at 2.37 eV all of them do, a spread of 0.67 eV. The first polarisation lies at 31° from a and the last perpendicular to the bc plane, 45° apart. In between, the strongest absorption falls back to 1.0 per μm, at 2.03 eV.", "Up to 9 eV, the mean ε₂, smoothed by 0.1 eV, has a peak of 13 at 3.1 eV.", "Light of 589 nm lies above the direct gap, so the index there is the real part of a complex one, which we haven't tested and which can change fast with the wavelength. The mean index rises by 0.7090 from 656 to 486 nm, for an Abbe number of 3.4, which doesn't count, since the crystal absorbs at or near those wavelengths.", "The mean indices, the absorption, its onsets and the efficiency are from n and k averaged over the three principal polarisations, whose permittivities are the eigenvalues of the complex tensor. The electronic permittivity is the mean of those eigenvalues in the static limit, and so needn't be the mean index squared. At 589 nm the three polarisations have indices of 2.73, 3.45 and 4.15, and coefficients 4πk/λ of 1.0, 0.23 and 13 per μm. The onsets that are given for single polarisations are for linear ones, which needn't be these. Where the polarisations differ much, a real film or powder can be far from their mean, depending on its grains' size and orientation.", "Sunlight (AM1.5G) offers 28.4 mA/cm² above the band gap of 1.52 eV, of which a film 500 nm thick on a mirror, with no reflection at its front, absorbs 17.4 by direct transitions. With only the radiative loss of a perfect absorber with that gap, a film's efficiency would be 19.4%."]}, "run_times": {"this_property": ["HSE06 single point with band energies (8 atoms, 72 k-points, bands at 4 k-points): 16 s on 16 vCPUs (AMD EPYC).", "r²SCAN+rVV10 single point with independent-particle optics (8 atoms, 60 k-points, 30-point k-mesh for the optics, 103 bands, k·p interpolation between the k-points): 30 s on 4 vCPUs (Intel Xeon).", "r²SCAN+rVV10 single point with independent-particle optics (8 atoms, 60 k-points, 1 k-point for the optics, 15 empty bands): 51 s on 4 vCPUs (Intel Xeon).", "Together these used 9.7 vCPU-minutes."]}}